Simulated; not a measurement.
{"formula": "Pd8ZnIn2", "space_group": "C2/m", "property": "optical response and colour of a metal", "method": {"name": "r²SCAN", "program": "dft", "known_error": "In our tests on 21 metals, its reflectance near 633 nm missed the measured one by 4 percentage points in the median, but by 19 to 28 in copper, TiN and AuAl₂, and in an earlier test by 38 in VN."}, "notes": ["The spectrum is that of independent particles, without local fields or spin–orbit coupling. The free electrons' damping isn't calculated, but taken as 0.1 eV. The transitions between bands are smeared by 0.1 eV, and their lifetimes, which would smooth peaks and dips, are left out.", "A reflectance is a flat surface's at normal incidence, and the colour is that of its mirror reflection in daylight. They and ε are means over polarisations. The film is free-standing and has that mean ε, and the sunlight is AM1.5G. The sphere is far smaller than the wavelength, and a value for a range is a mean over photon energy.", "The lowest plasmon is taken as the first energy at which ε₁ rises through zero with an ε₂ under 2, or under 5 if that zero is sharp."], "values": {"unscreened_plasma_energy_of_free_electrons_eV": 4.81, "least_unscreened_plasma_energy_over_polarisations_eV": 4.25, "polarisation_of_plasmon_and_onset": "in the direction in which the crystal conducts best", "lowest_plasmon_eV": null, "interband_onset_eV": null, "reflectance_percent": {"450 nm": 54, "550 nm": 58, "633 nm": 61, "650 nm": 62}, "permittivity_at_633_nm": {"ε1": -7.4, "ε2": 18}, "interband_ε2": {"0.5 eV": 68, "0.75 eV": 41, "1 eV": 35, "1.25 eV": 27, "1.5 eV": 23, "2 eV": 17, "3 eV": 10, "5 eV": 5.7}, "plasmonic_quality_−ε1/ε2_at_633_nm": 0.41, "colour_CIELAB": {"L*": 81, "a*": 1, "b*": 4, "C*": 4}, "sunlight_absorbed_by_an_opaque_piece_percent": 35, "daylight_through_a_10_nm_film_percent": 27, "width_of_hyperbolic_range_eV": 0.0, "absorption_of_a_small_sphere_in_water_um2_per_um3": {"400 to 700 nm": 20, "700 to 1350 nm": 5.1}, "mean_interband_ε2_from_800_to_2500_nm": 35}, "structure": {"cell": {"a": 14.017, "b": 4.119, "c": 6.224, "beta": 106.62}, "sites": [["Pd", "4i", 0.0926, 0, 0.4475], ["Pd", "4i", 0.1715, 0, 0.9116], ["Pd", "4i", 0.3575, 0, 0.8111], ["Pd", "4i", 0.4627, 0, 0.2684], ["Zn", "2a", 0, 0, 0], ["In", "4i", 0.281, 0, 0.3417]], "relaxed_in": "r²SCAN", "starting_structure": "a calculated one from the Alexandria database"}, "ground_state": {"method": "r²SCAN", "program": "dft", "energy_above_hull_meV_per_atom": 65, "magnetic_order": "none"}, "notes_on_the_results": {"notes": ["The free electrons' plasma energy is 4.81 eV (5.3 at 12° from a, 4.8 at 29° from c and 4.2 along b). The plasmon is given for light polarised in the direction in which the crystal conducts best. That polarisation's ε₁ first rises through zero at 6.93 eV, but with an ε₂ of 3.9 that is too damped to count as a plasmon. With such a loss a zero counts only if its width is under a fifth of its energy, and this one's width is more than that energy. That polarisation has no plasmon up to 24 eV.", "For light polarised in the direction in which the crystal conducts best, the ε₂ of the transitions between bands is already over 1 at 0.3 eV, the lowest energy that is looked at, so no onset is given.", "At 633 nm, depending on the polarisation, the reflectance runs from 60 to 62%, a contrast of 2 points.", "The absorption of a small sphere of it in water has no strong, clear peak between 0.5 and 5 eV, but rises to 75 μm² per μm³ by 5 eV. The sphere's plasmon needs ε₁ near −3.5 and a small ε₂.", "From 6.47 eV to 7.11 eV, ε₁ is negative for one polarisation and positive for another, and that is the widest of several such stretches. But to count as hyperbolic it has to be larger in size than ε₂ in both, and no such range is 0.05 eV wide. Within that stretch it comes nearest at 6.59 eV, where ε is −0.10 + 3.8i nearly perpendicular to the ab plane and 0.10 + 3.9i along b."]}, "run_times": {"this_property": ["r²SCAN single point with independent-particle optics (11 atoms, 392 k-points, 196-point k-mesh for the optics, 186 bands, k·p interpolation between the k-points): 84 s on 16 vCPUs (Intel Xeon)."]}}